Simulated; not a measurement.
{"formula": "Sc5RhAu4", "space_group": "P4/mmm", "property": "optical response and colour of a metal", "method": {"name": "r²SCAN", "program": "dft", "known_error": "In our tests on 21 metals, its reflectance near 633 nm missed the measured one by 4 percentage points in the median, but by 19 to 28 in copper, TiN and AuAl₂, and in an earlier test by 38 in VN."}, "notes": ["The spectrum is that of independent particles, without local fields or spin–orbit coupling. The free electrons' damping isn't calculated, but taken as 0.1 eV. The transitions between bands are smeared by 0.1 eV, and their lifetimes, which would smooth peaks and dips, are left out.", "A reflectance is a flat surface's at normal incidence, and the colour is that of its mirror reflection in daylight. They and ε are means over polarisations. The film is free-standing and has that mean ε, and the sunlight is AM1.5G. The sphere is far smaller than the wavelength, and a value for a range is a mean over photon energy. The dip is the lowest clear local minimum from 390 to 750 nm, and its place is only rough.", "r²SCAN puts the filled d bands of Au too high, so any transitions from them begin too low, in a true metal by some tenths of an eV.", "The lowest plasmon is taken as the first energy at which ε₁ rises through zero with an ε₂ under 2, or under 5 if that zero is sharp. The strongest peak of energy loss can lie far higher. Over 8 eV ε₁ often grazes zero, so the plasmon can be many eV wide, and another zero could have counted. Its energy hasn't been tested against measurement."], "values": {"unscreened_plasma_energy_of_free_electrons_eV": 5.43, "least_unscreened_plasma_energy_over_polarisations_eV": 4.75, "polarisation_of_plasmon_and_onset": "across c", "lowest_plasmon_eV": 12.0, "interband_onset_eV": null, "reflectance_percent": {"450 nm": 27, "550 nm": 32, "633 nm": 50, "650 nm": 53}, "permittivity_at_633_nm": {"ε1": -3.4, "ε2": 5.6}, "dip_in_reflectance": {"wavelength_nm": 480, "reflectance_percent": 24}, "interband_ε2": {"0.5 eV": 61, "0.75 eV": 22, "1 eV": 13, "1.25 eV": 7.8, "1.5 eV": 6.5, "2 eV": 5.1, "3 eV": 7.0, "5 eV": 8.4}, "plasmonic_quality_−ε1/ε2_at_633_nm": 0.6, "colour_CIELAB": {"L*": 65, "a*": 14, "b*": 12, "C*": 18}, "sunlight_absorbed_by_an_opaque_piece_percent": 40, "daylight_through_a_10_nm_film_percent": 59, "width_of_hyperbolic_range_eV": 0.0, "absorption_of_a_small_sphere_in_water_um2_per_um3": {"400 to 700 nm": 26, "700 to 1350 nm": 7.9}, "mean_interband_ε2_from_800_to_2500_nm": 18}, "structure": {"cell": {"a": 3.326, "c": 17.004}, "sites": [["Sc", "1a", 0, 0, 0], ["Sc", "2g", 0, 0, 0.2041], ["Sc", "2g", 0, 0, 0.4081], ["Rh", "1d", 0.5, 0.5, 0.5], ["Au", "2h", 0.5, 0.5, 0.1008], ["Au", "2h", 0.5, 0.5, 0.3063]], "relaxed_in": "r²SCAN", "starting_structure": "a calculated one from the Alexandria database"}, "ground_state": {"method": "r²SCAN", "program": "dft", "energy_above_hull_meV_per_atom": 17, "magnetic_order": "none"}, "notes_on_the_results": {"notes": ["The free electrons' plasma energy is 5.43 eV (5.7 across c and 4.8 along c). The plasmon is given for light polarised across c, where the crystal conducts best. That polarisation's ε₁ first rises through zero at 2.21 eV, but with an ε₂ of 5.1 that is too damped to count as a plasmon. The lowest zero that is sharp, or has little loss, is the plasmon at 12.00 eV.", "Up to 8 eV, the mean ε₂ of the transitions between bands has local peaks of 11 at 4.0 eV and 12 at 5.8 eV. For light polarised across c, the ε₂ of the transitions between bands is already over 1 at 0.3 eV, the lowest energy that is looked at, so no onset is given. A clear window, in which it stays under 1 just above the plasmon, is looked for only where the plasmon lies under 5 eV.", "At 633 nm, depending on the polarisation, it reflects 48% across c and 54% along c, a contrast of 5 points by the unrounded values.", "Between 0.5 and 5 eV, a small sphere of it in water absorbs with its most prominent peak at 2.03 eV, where its cross-section for each volume is 38 μm² per μm³ and ε is −3.0 + 5.6i for the polarisation that absorbs most. The sphere's plasmon needs ε₁ near −3.5 and a small ε₂.", "From 5.61 eV to 5.83 eV, ε₁ is negative for one polarisation and positive for another, and that is the widest of several such stretches. But to count as hyperbolic it has to be larger in size than ε₂ in both, and no such range is 0.05 eV wide. Within that stretch it comes nearest at 5.75 eV, where ε is −0.98 + 12i across c and 1.0 + 12i along c."]}, "run_times": {"this_property": ["r²SCAN single point with independent-particle optics (10 atoms, 324 k-points, 162-point k-mesh for the optics, 163 bands, k·p interpolation between the k-points): 87 s on 4 vCPUs (AMD EPYC)."]}}